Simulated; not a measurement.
{"formula": "C15H10CdO6", "space_group": "P2/c", "property": "band gap under pressure", "method": {"name": "r²SCAN+rVV10, from cells of slightly less and more volume with the shape and atoms relaxed, at 0 K", "program": "dft", "known_error": "In our tests of r²SCAN on nine mostly stiff crystals without moments, the gap's dE/d ln V was on average 1.0 eV from the measured one and its dE/dP 7 meV per GPa, though a soft crystal's error per GPa can be many times that."}, "notes": ["Its molecules, chains or layers are only weakly bound to one another, so the modulus, and any slope per GPa, is rough.", "The remaining notes are on the crystal's structure and ground state.", "The gap in r²SCAN+rVV10 is typically 20 to 30% too narrow, by our tests."], "caution": "Some of these results are doubtful; see the notes after them.", "values": {"gap_slope_with_pressure_meV_per_GPa": -231, "gap_slope_with_log_volume_eV": 3.55, "least_direct_gap_slope_with_log_volume_eV": 3.55, "hydrostatic_bulk_modulus_GPa": 15.4}, "structure": {"cell": {"a": 14.846, "b": 6.316, "c": 6.712, "beta": 102.76}, "sites": [["Cd", "2e", 0, 0.1551, 0.25], ["H", "4g", 0.0382, 0.3981, 0.8491], ["H", "4g", 0.1816, 0.4571, 0.1354], ["H", "4g", 0.3149, 0.1041, 0.4844], ["H", "4g", 0.3344, 0.3708, 0.7495], ["H", "4g", 0.4662, 0.0673, 0.0954], ["C", "2f", 0.5, 0.475, 0.25], ["C", "4g", 0.1487, 0.0574, 0.9842], ["C", "4g", 0.239, 0.1649, 0.0539], ["C", "4g", 0.2442, 0.3725, 0.1276], ["C", "4g", 0.3196, 0.0559, 0.0435], ["C", "4g", 0.3294, 0.4683, 0.1925], ["C", "4g", 0.4047, 0.1526, 0.1081], ["C", "4g", 0.4108, 0.3589, 0.1856], ["O", "2e", 0, 0.5066, 0.25], ["O", "2f", 0.5, 0.6692, 0.25], ["O", "4g", 0.0735, 0.1624, 0.9694], ["O", "4g", 0.147, 0.1349, 0.435]], "relaxed_in": "r²SCAN+rVV10", "starting_structure": "a measured one from the Crystallography Open Database"}, "ground_state": {"method": "r²SCAN+rVV10", "program": "dft", "energy_above_hull_meV_per_atom": 177, "band_gap_eV": 2.56, "magnetic_order": "none"}, "notes_on_the_results": {"notes": ["With 2% less and more volume (steps of 0.02 in ln V), and the shape and atoms relaxed, the pressure changes by +0.34 and −0.27 GPa, which is a bulk modulus of 15.4 GPa. Each 1% of volume changes a by −0.05%, b by 0.39% and c by 0.69%, and the angles too.", "The r²SCAN+rVV10 gap changes by −74 meV when squeezed and by +68 meV when stretched, so dE/d ln V is 3.55 eV and dE/dP is −230.9 meV per GPa.", "The gap stays direct, so the least direct gap has nearly the same slope.", "Its elastic constants didn't settle whether the structure is mechanically stable, and these results are for it with its symmetry kept.", "The remaining notes are on the crystal's structure and ground state.", "Its volume ends 7% smaller and its cell's c ends 6% shorter than in the measured structure from which it began. The calculation leaves out thermal and zero-point expansion."]}, "run_times": {"this_property": ["r²SCAN+rVV10 relaxation in a fixed cell, 9 runs (64 atoms, 72 k-points): from 41 s (4 steps) to 82 s (6 steps) on 16 vCPUs, summing to 8.9 min.", "r²SCAN+rVV10 single point with band energies, 3 runs (64 atoms, 18 k-points, bands at 46 k-points): 13 to 22 s each on 16 vCPUs, summing to 52 s.", "Together these used 2.6 vCPU-hours."]}}